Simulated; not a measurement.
{"formula": "Sr2PrCu2GaO7", "space_group": "Ima2", "property": "surface energy and band edges", "of": {"face": "(6 1 1)", "terminations": ["O, with 2 O at 0.13 Å, O at 0.26 Å and O at 0.54 Å beneath it as cut", "2 O, with 3 O at 0.24 Å beneath it as cut"]}, "method": {"name": "r²SCAN on a slab, with HSE06 for the band edges that are marked so", "program": "our DFT code", "known_error": "We haven't tested such a face's values against measurement."}, "notes": ["The slab was started in the crystal's magnetic order, and no other was tried at the face.", "The surface stress is rough: in our test on one face of a metal, it went from 0.8 to 1.9 N/m with the mesh and the thickness.", "The moments are sizes, for each element's outermost atoms, however deep those lie. Each is within a sphere whose radius is about 0.4 of its atom's shortest bond, so a change in that bond at the face changes the value by that alone.", "The cut parts a slightly buckled plane of atoms, and a face that ends in the whole plane can have very different values.", "The slab's two sides differ, so its energy and stress are their means, and any pair of numbers is in the order of the terminations.", "The slab's atoms weren't shaken in DFT, so any distortion that orders the orbitals at the face may have been missed. In our tests with a U on six faces whose ions have a choice of orbitals, shaking lowered two surface energies, by 12 and 23%.", "The slab is bare and stoichiometric. A learned potential (PET-OMat) chose its cut and starting positions, from which r²SCAN relaxed it, with its middle held. A reconstruction may have been missed.", "The remaining notes are on the crystal's structure and ground state.", "Pr is calculated as trivalent, with its 4f electrons held in the core, so their moment and levels are left out. Its PAW file is pslibrary's, regenerated with an added f projector that was set by agreement with VASP.", "Pr's filled 4f level can really lie above the anions' bands, and narrow the gap greatly.", "r²SCAN can choose the wrong magnetic order, or give one to a crystal that really has none."], "caution": "Some of these results are doubtful; see the notes after them.", "values": {"mean_surface_energy_J_per_m2": 1.09, "ionisation_energy_eV": null, "electron_affinity_eV": null, "mean_tensile_surface_stress_averaged_over_directions_N_per_m": 0.9, "outer_atoms_move_out_from_slab_middle_A": [{"O": -0.35}, {"O": -0.31}], "moment_within_spheres_of_topmost_atoms_μB": [{"Cu": 0.32}, {"Cu": 0.5}], "their_moment_within_spheres_in_the_crystal_μB": [{"Cu": 0.51}, {"Cu": 0.51}]}, "structure": {"cell": {"a": 23.065, "b": 5.551, "c": 5.438}, "sites": [["Sr", "8c", 0.1528, 0.0178, 0], ["Pr", "4a", 0, 0, 0.0035], ["Cu", "8c", 0.0768, 0.5011, 0.0039], ["Ga", "4b", 0.25, 0.5707, 0.9645], ["O", "4b", 0.25, 0.6247, 0.6198], ["O", "8c", 0.0671, 0.2481, 0.2525], ["O", "8c", 0.0696, 0.7503, 0.7545], ["O", "8c", 0.1774, 0.0468, 0.5282]], "relaxed_in": "r²SCAN", "starting_structure": "a calculated one from the Materials Project", "slab": {"atoms": 156, "thickness_A": 16.4, "surface_cell": {"a": 7.77, "b": 16.4, "gamma": 90.8}}}, "ground_state": {"method": "r²SCAN", "program": "our DFT code", "energy_above_hull_meV_per_atom": 0, "magnetic_order_without_4f_moments": "antiferromagnetic"}, "notes_on_the_results": {"notes": ["Once relaxed, the slab seems to have an electric field inside, which tilts its levels from one face to the other. So its levels are unreliable, and aren't given as values.", "The slab has no gap. That may be because its faces have states of their own or charge passes between them, but also because its d or f electrons have filled other orbitals than in the crystal, so all its values are doubtful.", "The cut breaks 15.7 Sr–O (2.47 to 2.93 Å), 6.3 Cu–O (1.94 to 2.34 Å), 3.1 Pr–O (2.48 to 2.52 Å) and 0.8 Ga–O (1.90 Å) bonds per nm², besides 1.6 Sr–O (3.19 Å) contacts, for the two new faces together.", "Another cut of this face, which the learned potential puts about as low or lower, wasn't calculated to the end or failed a check.", "The remaining notes are on the crystal's structure and ground state.", "Without a U, the gap in r²SCAN of a compound with moments on an open d shell can be several times too narrow."]}, "run_times": {"this_property": ["The learned potential PET-OMat, first guess at the structure, which DFT may not use (26 atoms): 11 s on 4 vCPUs (Intel Xeon).", "The learned potential PET-OMat, screening and relaxations of candidate slabs, 6 runs: from 57 s (at most 96 atoms, 1 face) to 5.1 min (at most 200 atoms, 6 faces) on 16 vCPUs, summing to 14 min.", "Our DFT code, r²SCAN single point, 26 runs (spin-polarised): from 59 s (26 atoms, 104 k-points) to 20 min (104 atoms, 28 k-points, cell with vacuum) on 16 vCPUs, summing to 2.6 h.", "Our DFT code, r²SCAN single point, 7 runs (spin-polarised, cell with vacuum): from 11 min (130 atoms, 40 k-points) to 24 min (156 atoms, 28 k-points) on 32 vCPUs, summing to 2.0 h.", "Our DFT code, r²SCAN relaxation in a fixed cell, 6 runs (spin-polarised, cell with vacuum): from 3.6 min (78 atoms, 10 k-points, 7 steps) to 9.5 min (104 atoms, 15 k-points, 6 steps) on 16 vCPUs (AMD EPYC), summing to 35 min.", "Our DFT code, r²SCAN relaxation in a fixed cell, 3 runs (spin-polarised, cell with vacuum): from 7.5 min (130 atoms, 21 k-points, 6 steps) to 21 min (156 atoms, 15 k-points, 7 steps) on 32 vCPUs, summing to 46 min.", "Our DFT code, HSE06 single point with band energies (26 atoms, 25 k-points, bands at 5 k-points, spin-polarised): 28 min on 16 vCPUs (AMD EPYC).", "Our DFT code, r²SCAN single point with band energies (26 atoms, 25 k-points, bands at 1 k-point, spin-polarised): 89 s on 4 vCPUs (AMD EPYC).", "Our DFT code, r²SCAN single point with band energies (26 atoms, 64 k-points, bands at 1 k-point, spin-polarised): 24 s on 16 vCPUs (AMD EPYC).", "Our DFT code, HSE06 single point, with its SCF unconverged, 2 runs (spin-polarised, cell with vacuum): 21 min (78 atoms, 8 k-points) and 62 min (104 atoms, 6 k-points) on 32 vCPUs.", "Our DFT code, HSE06 single point (104 atoms, 6 k-points, spin-polarised, cell with vacuum): 6.0 h on 32 vCPUs (Intel Xeon).", "Our DFT code, HSE06 single point, unfinished, 2 runs (78 atoms, 8 k-points, spin-polarised, cell with vacuum): 5.0 h each on 32 vCPUs (AMD EPYC).", "Together these used 708 vCPU-hours.", "These runs were for 7 cuts of its faces together."]}}